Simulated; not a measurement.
{"material": "amorphous Si₇₈Zr₂₂ oxynitride with 63% N", "family": "silicate glasses and oxynitrides", "design": {"base": "Si", "second": "Zr", "second_percent": 22, "third": null, "third_percent": 0, "fourth": null, "fourth_percent": 0, "nitrogen": 63}, "nominal_atomic_percent": {"N": 38.01, "O": 22.32, "Si": 30.94, "Zr": 8.73}, "method": "One cell of this glass, which learned potentials quenched from the melt and DFT then relaxed. One cell's values scatter about the glass's. Springs kept the hot anions from pairing. So fast a quench leaves more disorder than a real glass has, and the composition may really crystallise or unmix. VASP then calculated the cells in r²SCAN+rVV10 at one k-point, without spin. A cell counts as relaxed if no force is over 0.15 eV/Å. A learned potential proposes how the ions follow a strain or a field, and directions in which it slides are pinned. That can leave one cell's modulus a fifth too high. The moduli are Voigt's averages, an upper bound. Neighbours are counted within 1.32 times the cation's usual distance to its three nearest anions, and their means are over the cations. The mean bond length averages each kind of bond's median. The formation energy is from the elements' crystals and molecules, whose runs had their own cutoff and k-meshes, with no correction. The electrons' responses are plain r²SCAN's. The spectrum is of independent electrons on a finer mesh, with the empty bands raised by HSE06's shift. Tauc's line is fitted where α is 30,000 to 200,000 per cm, and no gap is given where it ends well below the cells' lowest transitions. The index is at 633 nm, from ε∞ in a finite field, with that spectrum's dispersion.", "check_against_measurements": {"summary": "Against measurements on dense films and bulk glasses of oxides and oxynitrides, this method's mean error, and its root-mean-square error in a change, were: density 1% low and 5% (45 cases); Young's modulus 18% low and 21% (29 cases); index 1% high and 3% (34 cases); dielectric constant κ 3% low and 37% (76 cases); Tauc gap 13% low and 23% (31 cases, and 1 with no value). Over amorphous materials of all sorts, they were 1% high and 2% for 50 bond lengths, and 1% high and 13% for 53 coordination numbers. No formation energy or thermal conductivity was compared.", "properties": {"density": {"bar": "met", "least_change_taken_as_resolved": "12%"}, "Young's modulus": {"bar": "missed, with an error in a change of 21% (23% among films), against a bar of 11% and 64% for predicting no change", "least_change_taken_as_resolved": "26%"}, "refractive index": {"bar": "missed, with an error in a change of 4.1% among films, against a bar of 3.5% and 19% for predicting no change", "least_change_taken_as_resolved": "7%"}, "dielectric constant κ": {"bar": "missed, with an error in a change of 37% (45% among films), against a bar of 15% and 90% for predicting no change", "least_change_taken_as_resolved": "45%"}, "Tauc gap": {"bar": "missed, with an error in a change of 23%, against a bar of 9% and 39% for predicting no change", "least_change_taken_as_resolved": "26%"}, "mean bond length": {"bar": "missed, with an error in a change of 2.7% among films, against a bar of 2% and 22% for predicting no change", "least_change_taken_as_resolved": "4%"}, "mean coordination number": {"bar": "missed, with an error in a change of 13% (15% among films), against a bar of 10% and 69% for predicting no change", "least_change_taken_as_resolved": "17%"}}}, "atoms_in_the_cell": {"N": 38, "O": 23, "Si": 31, "Zr": 9}, "density_g_per_cm3": 3.428, "youngs_modulus_gpa": 143.339, "mean_coordination": 4.325, "mean_bond_length_angstrom": 1.816, "formation_energy_ev_per_atom": -1.849, "bulk_modulus_gpa": 105.1, "shear_modulus_gpa": 56.313, "failures": [], "structure_from_the_learned_potential": {"cubic_cell_side_angstrom": 10.827, "positions_angstrom": {"N": [[10.037, 6.181, 1.85], [10.226, 9.213, 4.646], [1.667, 7.295, 0.595], [4.052, 0.87, 3.146], [1.647, 2.744, 5.901], [6.849, 3.104, 4.989], [10.347, 8.541, 7.332], [1.861, 7.184, 8.15], [3.912, 0.62, 0.307], [10.79, 5.745, 7.707], [9.321, 1.809, 5.096], [2.87, 4.513, 7.738], [0.065, 3.591, 9.236], [2.971, 8.861, 2.724], [9.17, 3.725, 0.531], [8.363, 9.534, 3.106], [7.777, 8.502, 6.047], [5.598, 9.669, 2.033], [8.176, 10.17, 8.416], [1.587, 10.233, 0.428], [7.906, 6.269, 0.386], [10.507, 0.355, 2.59], [10.659, 1.747, 0.189], [7.869, 9.041, 0.269], [4.007, 8.543, 0.273], [4.679, 8.167, 7.267], [6.908, 7.359, 2.424], [4.598, 9.955, 4.895], [4.414, 2.973, 1.463], [1.941, 1.481, 9.172], [1.973, 8.327, 5.456], [10.178, 1.265, 8.045], [7.819, 7.566, 8.538], [1.156, 4.649, 1.01], [8.008, 1.267, 9.974], [3.663, 5.641, 1.732], [3.1, 9.835, 8.761], [10.136, 7.496, 10.014]], "O": [[9.228, 3.762, 6.773], [1.78, 5.438, 5.645], [6.904, 0.398, 4.543], [4.174, 1.152, 6.688], [5.959, 10.602, 10.187], [1.473, 6.59, 3.262], [0.522, 4.221, 3.705], [7.93, 4.876, 3.138], [1.888, 1.759, 1.78], [1.206, 10.513, 6.293], [3.117, 3.814, 3.818], [5.455, 4.853, 3.307], [7.576, 1.814, 7.26], [4.523, 3.183, 9.124], [5.284, 5.798, 8.481], [6.666, 3.861, 10.723], [8.451, 4.757, 8.99], [8.879, 7.023, 3.947], [4.009, 7.042, 4.179], [3.301, 5.593, 10.038], [10.66, 8.683, 1.748], [6.629, 5.77, 5.48], [7.903, 1.616, 1.661]], "Si": [[0.505, 9.024, 5.937], [2.432, 8.785, 1.04], [0.315, 1.899, 9.269], [8.343, 7.519, 10.162], [8.862, 2.044, 0.433], [0.525, 5.418, 2.604], [8.019, 4.754, 10.576], [7.213, 8.942, 1.938], [8.627, 8.46, 4.611], [2.59, 0.071, 9.934], [7.579, 10.326, 10.002], [8.528, 1.005, 8.294], [4.101, 4.788, 8.845], [2.452, 5.741, 0.593], [8.356, 6.322, 2.473], [1.78, 4.048, 4.779], [10.133, 9.594, 2.953], [8.59, 8.734, 7.518], [4.253, 10.015, 3.273], [3.494, 1.572, 1.738], [4.891, 9.994, 0.467], [10.767, 7.363, 0.783], [4.13, 4.271, 2.58], [1.673, 5.679, 7.274], [0.739, 0.686, 1.329], [0.141, 7.331, 8.428], [6.768, 4.662, 4.298], [0.003, 3.737, 0.132], [8.175, 2.722, 5.997], [9.8, 4.466, 8.136], [2.495, 7.626, 4.034]], "Zr": [[3.44, 9.631, 6.524], [3.642, 7.853, 8.981], [2.941, 2.448, 7.57], [6.345, 7.026, 7.019], [8.422, 0.958, 3.499], [4.862, 7.21, 2.387], [5.212, 1.208, 4.915], [0.158, 1.381, 6.096], [5.563, 2.311, 10.646]]}}, "structure_relaxed_by_dft": {"cubic_cell_side_angstrom": 10.788, "positions_angstrom": {"N": [[10.008, 6.145, 1.824], [10.183, 9.23, 4.656], [1.662, 7.262, 0.584], [4.008, 0.868, 3.16], [1.653, 2.723, 5.874], [6.823, 3.068, 4.926], [10.298, 8.52, 7.312], [1.858, 7.178, 8.129], [3.889, 0.617, 0.326], [10.751, 5.74, 7.677], [9.276, 1.795, 5.064], [2.869, 4.505, 7.701], [0.064, 3.572, 9.177], [2.96, 8.813, 2.728], [9.133, 3.719, 0.526], [8.336, 9.509, 3.094], [7.734, 8.452, 6.019], [5.579, 9.659, 2.04], [8.118, 10.141, 8.359], [1.57, 10.195, 0.428], [7.867, 6.262, 0.397], [10.461, 0.384, 2.585], [10.599, 1.73, 0.17], [7.836, 9.028, 0.27], [4.004, 8.502, 0.293], [4.664, 8.112, 7.255], [6.888, 7.339, 2.427], [4.582, 9.917, 4.903], [4.412, 2.964, 1.455], [1.924, 1.462, 9.139], [1.957, 8.278, 5.445], [10.134, 1.251, 7.975], [7.778, 7.541, 8.511], [1.16, 4.615, 1.003], [7.981, 1.273, 9.915], [3.656, 5.632, 1.724], [3.138, 9.789, 8.752], [10.096, 7.494, 9.983]], "O": [[9.174, 3.776, 6.724], [1.772, 5.426, 5.614], [6.886, 0.365, 4.561], [4.186, 1.154, 6.694], [5.933, 10.585, 10.155], [1.47, 6.549, 3.254], [0.512, 4.182, 3.69], [7.927, 4.841, 3.111], [1.873, 1.777, 1.751], [1.235, 10.459, 6.324], [3.117, 3.804, 3.805], [5.448, 4.845, 3.278], [7.521, 1.83, 7.22], [4.511, 3.152, 9.095], [5.292, 5.764, 8.465], [6.62, 3.854, 10.678], [8.418, 4.749, 8.96], [8.883, 7.008, 3.917], [4.008, 7.006, 4.179], [3.3, 5.575, 9.998], [10.633, 8.649, 1.77], [6.63, 5.719, 5.451], [7.812, 1.61, 1.621]], "Si": [[0.505, 8.989, 5.935], [2.416, 8.749, 1.042], [0.298, 1.875, 9.21], [8.308, 7.504, 10.127], [8.814, 2.047, 0.422], [0.525, 5.381, 2.59], [7.975, 4.745, 10.543], [7.185, 8.923, 1.937], [8.593, 8.435, 4.59], [2.581, 0.066, 9.902], [7.548, 10.298, 9.951], [8.485, 1.009, 8.234], [4.102, 4.754, 8.814], [2.443, 5.714, 0.591], [8.334, 6.297, 2.45], [1.777, 4.028, 4.763], [10.099, 9.585, 2.958], [8.545, 8.701, 7.486], [4.222, 9.979, 3.285], [3.479, 1.576, 1.75], [4.868, 9.963, 0.475], [10.732, 7.339, 0.782], [4.123, 4.256, 2.561], [1.674, 5.673, 7.245], [0.728, 0.695, 1.316], [0.138, 7.32, 8.406], [6.755, 4.631, 4.255], [0.003, 3.718, 0.116], [8.144, 2.719, 5.957], [9.761, 4.459, 8.092], [2.487, 7.58, 4.033]], "Zr": [[3.42, 9.57, 6.519], [3.649, 7.789, 8.978], [2.93, 2.432, 7.554], [6.323, 6.977, 6.98], [8.35, 0.973, 3.479], [4.841, 7.197, 2.373], [5.196, 1.206, 4.921], [0.168, 1.35, 6.023], [5.569, 2.263, 10.613]]}}, "run_times": ["melt and quench on the learned potential PET-MAD-S 1.6 (with VASP's single points, to correct its pressure), 6 runs (98 to 103 atoms): 5,703 to 8,272 s each on 4 vCPUs (AMD EPYC).", "r²SCAN+rVV10 relaxation in VASP, 6 runs (98 to 103 atoms): 228 to 589 s each on 16 vCPUs (AMD EPYC, Intel Xeon).", "r²SCAN response to a field in VASP, 4 runs (101 to 103 atoms): 1,649 to 2,301 s each on 16 vCPUs (AMD EPYC).", "r²SCAN+rVV10 force constants in VASP, 4 runs (101 to 103 atoms): 510 to 748 s each on 16 vCPUs (AMD EPYC).", "r²SCAN+rVV10 elastic constants in VASP, 6 runs (98 to 103 atoms): 624 to 1,195 s each on 16 vCPUs (AMD EPYC).", "HSE06 levels in VASP, 4 runs (101 to 103 atoms): 125 to 191 s each on 16 vCPUs (AMD EPYC).", "r²SCAN optical spectrum in VASP, 4 runs (101 to 103 atoms): 521 to 867 s each on 16 vCPUs (AMD EPYC)."]}